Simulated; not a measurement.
{"material": "amorphous Ca₀.₇Ga₀.₃O₀.₉₉N₀.₁₁ on Ge", "family": "amorphous insulators on silicon, germanium and other cubic channels", "design": {"channel": "Ge", "host": "Ca", "guest": "Ga", "share": 0.3, "nitrogen": 0.1}, "what": "one cell of amorphous Ca₀.₇Ga₀.₃O₀.₉₉N₀.₁₁", "formula": "Ca38Ga16N6O53", "method": "Quenched from the melt with the learned potential PET-MAD, which also gave the vibrations, and relaxed with its cell in r²SCAN (our DFT code). The gap with vibrations is from one snapshot, so its difference from the gap at rest is noisy. A gap is at Γ. It passes over one filled level for every 20 anions, and up to as many empty ones that are spread over fewer than ten atoms. The optical permittivity is from r²SCAN in VASP.", "check_against_measurements": {"summary": "This method failed its check, against internal photoemission from one group on 12 channels and photoemission from seven groups on silicon. Between channels, a change in the insulator's conduction edge over the channel's valence edge was 0.68 eV off (root mean square), where 0.5 was allowed and predicting no change gives 0.70. A change of insulator was 0.69 eV off for electrons, against 0.64, and 0.87 for holes, against 0.92. Without silica, both were about twice as far off as predicting no change. Against internal photoemission, the conduction edges of insulators other than silica lay 0.5 eV too low on silicon, on average, and 0.5 eV too high on germanium. Barriers for holes were 0.7 eV too high on average, and Al₂O₃'s and HfO₂'s on silicon 0.9 to 2.3 eV too high. Nine of the alloy channels weren't compared, SiGe among them. The channel's gap, which the barrier for electrons subtracts, is unchecked, as are the density, the permittivity and the bonds.", "properties": {}}, "caveats": ["By our own rule, a cell is partly crystallised if its cations' strongest Bragg peak is over half a perfect crystal's. Glassy ones have 0.15 to 0.4 of it, and some lie between.", "The hybrid's gaps of these glasses can miss those of real films by about 2 eV either way. Silica's is 9.9 eV against a measured 8.9 (Afanas'ev and Stesmans, 2000)."], "quench_ps": 14.4, "partly_crystallised": false, "gap_ev": {"r2scan": 2.713, "hse06": 3.609, "dielectric_dependent_pbe0": 4.704, "dielectric_dependent_pbe0_with_vibrations": 4.43}, "cations": {"Ca": {"anions_around": 5.289, "median_bond_angstrom": 2.352}, "Ga": {"anions_around": 4.0, "median_bond_angstrom": 1.876}}, "largest_force_left_ev_angstrom": 0.017, "structure_from_learned_potential": {"lattice_angstrom": [[12.031, 0.0, 0.0], [0.0, 12.031, 0.0], [0.0, 0.0, 12.031]], "sites_fractional": [["O", 0.1611, 0.0425, 0.6992], ["O", 0.8105, 0.208, 0.0303], ["Ga", 0.7884, 0.6721, 0.1623], ["Ca", 0.4721, 0.3772, 0.1612], ["Ca", 0.9855, 0.1063, 0.2779], ["O", 0.973, 0.3605, 0.55], ["N", 0.1102, 0.5767, 0.5867], ["Ca", 0.789, 0.8091, 0.9568], ["Ca", 0.1025, 0.7927, 0.0299], ["O", 0.8366, 0.4555, 0.9524], ["Ca", 0.228, 0.5045, 0.9695], ["O", 0.1842, 0.7243, 0.8421], ["O", 0.9481, 0.9755, 0.4032], ["Ca", 0.3556, 0.8615, 0.5342], ["Ca", 0.6114, 0.1434, 0.6249], ["Ca", 0.3209, 0.1444, 0.6741], ["Ca", 0.0354, 0.9637, 0.5705], ["O", 0.2361, 0.6648, 0.0641], ["Ca", 0.5436, 0.8424, 0.0933], ["O", 0.5832, 0.2069, 0.1667], ["O", 0.0484, 0.735, 0.3747], ["O", 0.5094, 0.7731, 0.4454], ["Ca", 0.5332, 0.7016, 0.8275], ["Ca", 0.6712, 0.5364, 0.9876], ["O", 0.0475, 0.4904, 0.9239], ["O", 0.039, 0.138, 0.0013], ["Ga", 0.9337, 0.4524, 0.8178], ["Ca", 0.2778, 0.572, 0.2309], ["O", 0.4307, 0.2862, 0.3322], ["O", 0.8776, 0.5447, 0.4478], ["O", 0.7193, 0.6734, 0.8644], ["O", 0.3763, 0.0322, 0.1052], ["Ga", 0.9621, 0.5159, 0.5752], ["Ga", 0.9443, 0.5404, 0.0383], ["O", 0.9125, 0.8345, 0.6487], ["Ca", 0.647, 0.5525, 0.3298], ["Ca", 0.0349, 0.7069, 0.7208], ["N", 0.4265, 0.8264, 0.9328], ["O", 0.8509, 0.2238, 0.3211], ["Ga", 0.7514, 0.6015, 0.7337], ["O", 0.7067, 0.9651, 0.5684], ["O", 0.3839, 0.8085, 0.2158], ["Ca", 0.7974, 0.3646, 0.4364], ["Ga", 0.1473, 0.6885, 0.4849], ["O", 0.6278, 0.1379, 0.4234], ["O", 0.5164, 0.2988, 0.6562], ["N", 0.932, 0.2965, 0.8009], ["Ga", 0.7606, 0.8597, 0.6643], ["Ca", 0.8524, 0.7302, 0.4781], ["Ca", 0.5685, 0.9574, 0.4428], ["Ga", 0.9046, 0.2647, 0.6523], ["O", 0.2834, 0.7043, 0.4011], ["Ga", 0.6406, 0.3967, 0.6338], ["O", 0.6217, 0.4772, 0.5046], ["Ga", 0.8987, 0.0798, 0.0287], ["O", 0.1577, 0.1723, 0.2555], ["O", 0.5643, 0.9535, 0.2525], ["Ca", 0.5032, 0.9415, 0.7613], ["Ca", 0.5269, 0.1593, 0.9878], ["O", 0.2787, 0.2644, 0.535], ["Ca", 0.2869, 0.6318, 0.6944], ["N", 0.9295, 0.6899, 0.0848], ["O", 0.3772, 0.5843, 0.8739], ["Ca", 0.987, 0.5654, 0.2949], ["O", 0.8729, 0.001, 0.1547], ["O", 0.2033, 0.9391, 0.9521], ["O", 0.1751, 0.8101, 0.5903], ["O", 0.7934, 0.7269, 0.3045], ["O", 0.5584, 0.3622, 0.9717], ["Ga", 0.3547, 0.9626, 0.9655], ["O", 0.0994, 0.9094, 0.1749], ["Ca", 0.1437, 0.3477, 0.2083], ["Ca", 0.1552, 0.3985, 0.505], ["Ca", 0.1772, 0.0593, 0.0995], ["Ca", 0.0155, 0.1034, 0.8016], ["O", 0.6863, 0.8918, 0.7972], ["O", 0.4253, 0.7726, 0.6872], ["Ca", 0.7272, 0.3042, 0.8726], ["Ca", 0.697, 0.062, 0.1812], ["O", 0.4477, 0.0198, 0.603], ["Ca", 0.2983, 0.1662, 0.3784], ["O", 0.9813, 0.4292, 0.1443], ["Ca", 0.4692, 0.4272, 0.7964], ["O", 0.644, 0.9908, 0.0106], ["O", 0.4637, 0.5775, 0.2791], ["O", 0.3357, 0.9799, 0.3687], ["Ca", 0.2019, 0.8503, 0.3065], ["Ga", 0.7168, 0.0227, 0.8786], ["O", 0.148, 0.4777, 0.3342], ["Ca", 0.8164, 0.0915, 0.4719], ["O", 0.2895, 0.4185, 0.1176], ["N", 0.9013, 0.562, 0.7139], ["Ga", 0.4291, 0.7166, 0.3324], ["O", 0.711, 0.7137, 0.6243], ["O", 0.6725, 0.7226, 0.0758], ["Ga", 0.4139, 0.9621, 0.2388], ["O", 0.3977, 0.067, 0.8588], ["Ca", 0.9732, 0.3083, 0.9897], ["Ga", 0.3153, 0.7167, 0.94], ["Ga", 0.5766, 0.2376, 0.3205], ["O", 0.7516, 0.2845, 0.6052], ["Ca", 0.7785, 0.3328, 0.1742], ["Ca", 0.2354, 0.8937, 0.771], ["Ca", 0.938, 0.8538, 0.2564], ["O", 0.4026, 0.5141, 0.6296], ["O", 0.646, 0.1401, 0.8184], ["O", 0.7475, 0.5233, 0.1689], ["Ca", 0.5374, 0.6371, 0.5755], ["O", 0.9291, 0.1166, 0.6249], ["N", 0.6439, 0.4896, 0.7584], ["O", 0.8689, 0.9971, 0.9], ["O", 0.6531, 0.3707, 0.3061], ["Ca", 0.4332, 0.3786, 0.5057]]}, "structure_after_r2scan": {"lattice_angstrom": [[11.905, -0.215, -0.114], [-0.215, 12.008, 0.056], [-0.114, 0.056, 12.121]], "sites_fractional": [["O", 0.1581, 0.0481, 0.7017], ["O", 0.8078, 0.2022, 0.0299], ["Ga", 0.7794, 0.6635, 0.1545], ["Ca", 0.4732, 0.3765, 0.1569], ["Ca", 0.984, 0.0983, 0.2772], ["O", 0.9791, 0.36, 0.5511], ["N", 0.1109, 0.5814, 0.5885], ["Ca", 0.8013, 0.8077, 0.9565], ["Ca", 0.107, 0.7867, 0.0319], ["O", 0.8348, 0.4504, 0.9503], ["Ca", 0.2336, 0.5001, 0.9714], ["O", 0.187, 0.7258, 0.8401], ["O", 0.9427, 0.966, 0.4031], ["Ca", 0.3575, 0.8619, 0.5384], ["Ca", 0.6108, 0.146, 0.6224], ["Ca", 0.3221, 0.1514, 0.6698], ["Ca", 0.0348, 0.9667, 0.5724], ["O", 0.2415, 0.6608, 0.0611], ["Ca", 0.5471, 0.8445, 0.0957], ["O", 0.589, 0.2145, 0.1683], ["O", 0.0462, 0.7351, 0.3763], ["O", 0.5117, 0.7802, 0.4515], ["Ca", 0.5468, 0.7183, 0.8321], ["Ca", 0.667, 0.5298, 0.9722], ["O", 0.0488, 0.4899, 0.9312], ["O", 0.0398, 0.1397, 0.0023], ["Ga", 0.9361, 0.452, 0.82], ["Ca", 0.2814, 0.5736, 0.2301], ["O", 0.4353, 0.2888, 0.3285], ["O", 0.8753, 0.5417, 0.449], ["O", 0.7344, 0.6728, 0.8609], ["O", 0.3774, 0.0351, 0.1054], ["Ga", 0.9631, 0.5146, 0.5758], ["Ga", 0.9428, 0.5367, 0.0397], ["O", 0.911, 0.8379, 0.6519], ["Ca", 0.6512, 0.5503, 0.3348], ["Ca", 0.0353, 0.7098, 0.7192], ["N", 0.4276, 0.8321, 0.9336], ["O", 0.8463, 0.2087, 0.3145], ["Ga", 0.7549, 0.6, 0.7317], ["O", 0.7016, 0.9648, 0.5722], ["O", 0.3833, 0.8095, 0.2192], ["Ca", 0.8077, 0.3513, 0.4356], ["Ga", 0.1472, 0.6936, 0.4877], ["O", 0.6288, 0.1434, 0.4287], ["O", 0.5125, 0.2976, 0.6536], ["N", 0.9356, 0.2958, 0.8026], ["Ga", 0.757, 0.8586, 0.666], ["Ca", 0.8523, 0.7305, 0.4751], ["Ca", 0.5624, 0.9644, 0.4426], ["Ga", 0.9068, 0.2661, 0.6543], ["O", 0.2841, 0.7099, 0.4073], ["Ga", 0.6399, 0.3992, 0.6325], ["O", 0.6109, 0.4815, 0.5073], ["Ga", 0.8981, 0.0775, 0.0274], ["O", 0.1567, 0.1694, 0.2535], ["O", 0.5699, 0.9585, 0.2531], ["Ca", 0.5016, 0.9516, 0.7645], ["Ca", 0.5265, 0.1592, 0.9882], ["O", 0.2768, 0.2644, 0.5276], ["Ca", 0.2885, 0.6337, 0.6981], ["N", 0.9276, 0.6843, 0.0877], ["O", 0.382, 0.5854, 0.8737], ["Ca", 0.9858, 0.5658, 0.2978], ["O", 0.8733, 0.9934, 0.1501], ["O", 0.1988, 0.9391, 0.9536], ["O", 0.1737, 0.8181, 0.5895], ["O", 0.7911, 0.7116, 0.2991], ["O", 0.552, 0.3551, 0.9639], ["Ga", 0.3528, 0.9627, 0.9684], ["O", 0.1008, 0.9038, 0.1754], ["Ca", 0.1395, 0.3473, 0.213], ["Ca", 0.1643, 0.4078, 0.509], ["Ca", 0.1766, 0.0586, 0.0995], ["Ca", 0.015, 0.1047, 0.8025], ["O", 0.6809, 0.8859, 0.7991], ["O", 0.4307, 0.7727, 0.6887], ["Ca", 0.7242, 0.3009, 0.8639], ["Ca", 0.7044, 0.0708, 0.1809], ["O", 0.4426, 0.0241, 0.6056], ["Ca", 0.299, 0.1668, 0.3757], ["O", 0.9717, 0.4261, 0.1487], ["Ca", 0.4645, 0.426, 0.7905], ["O", 0.6411, 0.9954, 0.0118], ["O", 0.4646, 0.5832, 0.2903], ["O", 0.3447, 0.9833, 0.3676], ["Ca", 0.2035, 0.8528, 0.3105], ["Ga", 0.7135, 0.0185, 0.88], ["O", 0.149, 0.4799, 0.3349], ["Ca", 0.8157, 0.0823, 0.4711], ["O", 0.2894, 0.4177, 0.1226], ["N", 0.9041, 0.5581, 0.7128], ["Ga", 0.4308, 0.7219, 0.3387], ["O", 0.7118, 0.7112, 0.6231], ["O", 0.6714, 0.726, 0.064], ["Ga", 0.4179, 0.9644, 0.2372], ["O", 0.3916, 0.0683, 0.8599], ["Ca", 0.9704, 0.3065, 0.9923], ["Ga", 0.3192, 0.7157, 0.9369], ["Ga", 0.5805, 0.2399, 0.3218], ["O", 0.7522, 0.2912, 0.6101], ["Ca", 0.7727, 0.3338, 0.1694], ["Ca", 0.2346, 0.9022, 0.7734], ["Ca", 0.9363, 0.846, 0.2516], ["O", 0.3894, 0.5093, 0.6266], ["O", 0.6423, 0.132, 0.8137], ["O", 0.7233, 0.5183, 0.1555], ["Ca", 0.5326, 0.6393, 0.5772], ["O", 0.9272, 0.1191, 0.6226], ["N", 0.6448, 0.4862, 0.7595], ["O", 0.8673, 0.997, 0.8985], ["O", 0.6666, 0.3704, 0.3154], ["Ca", 0.4336, 0.3814, 0.5004]]}, "run_times": ["r²SCAN and HSE06 on the channel's crystal in our DFT code (8 atoms): 44 s on 16 vCPUs (Intel Xeon).", "melt, quench and vibrations of the glass with PET-MAD, 6 runs (113 atoms): 1,853 to 2,839 s each on 4 vCPUs (AMD EPYC).", "r²SCAN relaxation of the glass in our DFT code, 6 runs (113 atoms): 197 to 545 s each on 16 vCPUs (AMD EPYC).", "levels of the glass in our DFT code, once with HSE06 and twice with dielectric-dependent PBE0, 6 runs (113 atoms): 411 to 790 s each on 16 vCPUs (AMD EPYC, Intel Xeon).", "melt and quench of the insulator on the channel with PET-MAD, 10 runs (250 atoms): 606 to 1,412 s each on 16 vCPUs (AMD EPYC, Intel Xeon).", "r²SCAN relaxation of the stack in our DFT code, 10 runs (250 atoms): 272 to 870 s each on 16 vCPUs (AMD EPYC)."]}